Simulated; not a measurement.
{"formula": "Ca3Ce2ThAs6", "space_group": "C2/m", "property": "refractive index and optical absorption", "method": {"name": "r²SCAN+rVV10 by independent particles, moved to HSE06's gap, without excitons, local fields, phonons or spin–orbit coupling", "program": "dft", "known_error": "In our tests on 54 crystals with direct gaps over 1.2 eV, it missed the refractive index measured below the gap by 3% on average, while Abbe numbers were about a quarter too high, and absorption near the edge was often only half the measured."}, "notes": ["r²SCAN+rVV10 misplaces the f levels of Ce, so the transitions from or to them are unreliable.", "The onsets share the error of HSE06's gap. In our three tests on gaps that end in an empty f level, HSE06 without spin–orbit coupling lay 0 to 1.1 eV above the measured optical gap.", "The remaining notes are on the crystal's structure and ground state.", "r²SCAN leaves the 4f electron of trivalent Ce at the Fermi level, which can make an insulator a metal. A partly filled 4f shell has several states in r²SCAN, and a calculation can end in one that is up to 0.1 eV per atom above the lowest."], "caution": "Some of these results are doubtful; see the notes after them.", "structure": {"cell": {"a": 7.353, "b": 12.74, "c": 7.241, "beta": 109.79}, "sites": [["Ca", "2a", 0, 0, 0], ["Ca", "4g", 0, 0.3337, 0], ["Ce", "4h", 0, 0.1668, 0.5], ["Th", "2d", 0, 0.5, 0.5], ["As", "4i", 0.2418, 0, 0.7376], ["As", "8j", 0.2478, 0.3313, 0.7371]], "relaxed_in": "r²SCAN+rVV10", "starting_structure": "a calculated one from the Alexandria database"}, "values": {"refractive_index_at_long_wavelengths": 3.61, "electronic_permittivity": 13.1, "refractive_index_at_589_nm": 3.0, "refractive_index_at_589_nm_by_polarisation": {"along b": 3.08, "at 3° from a": 3.15, "nearly perpendicular to the ab plane": 2.82}, "birefringence_at_long_wavelengths": 0.327, "birefringence_at_589_nm": 0.332, "abbe_number": null, "onset_of_direct_absorption_at_1_per_μm_eV": 1.3, "onset_above_band_gap_eV": 0.36, "onset_of_direct_absorption_at_10_per_μm_eV": 1.48, "direct_absorption_at_589_nm_per_μm": 48, "efficiency_of_an_ideal_solar_cell_0.5_μm_thick_by_direct_absorption_percent": 21.8}, "ground_state": {"method": "r²SCAN+rVV10", "program": "dft", "energy_above_hull_meV_per_atom": 1, "magnetic_order": "none"}, "notes_on_the_results": {"notes": ["Every transition is moved up by 0.42 eV, which makes the least direct gap 1.16 eV, as in HSE06. The band gap in HSE06 is 0.94 eV, and without phonons nothing is absorbed between the two.", "The transition across r²SCAN+rVV10's least direct gap, at Γ, is forbidden or nearly so: its Kane energy 2|p|²/m is under 0.01 eV. The first transition at that point whose mean Kane energy is 1 eV or more lies 1.77 eV higher.", "The polarisations' onsets lie close together: their spread, from where one reaches 1 per μm to where all do, is 0.05 eV.", "Up to 8 eV, the mean ε₂, smoothed by 0.1 eV, has peaks of 19 at 1.9 eV and 11 at 6.1 eV.", "Light of 589 nm lies above the direct gap, so the index there is the real part of a complex one, which we haven't tested and which can change fast with the wavelength. The mean index doesn't rise from 656 nm to 486, where it is 4.21 and 2.92, so it has no Abbe number.", "Sunlight (AM1.5G) offers 51.5 mA/cm² above the band gap of 0.94 eV, of which a film 500 nm thick on a mirror, with no reflection at its front, absorbs 36.8 by direct transitions. With only the radiative loss of a perfect absorber with that gap, a film's efficiency would be 21.8%.", "Spin–orbit coupling, which is left out, narrows the least direct gap by 0.18 eV, and may move the onsets by as much.", "The remaining notes are on the crystal's structure and ground state.", "At its size, the gap in r²SCAN+rVV10 is typically 20 to 40% too narrow, by our tests, and can be under half the real one.", "Its Ce comes out tetravalent, with no moment, which is doubtful in a compound without N, O, F or Cl: in our tests Ce was trivalent in all 30 such compounds that had a gap and a measured structure, though most of their formulas ask for that. So the real crystal, if it exists, may have moments on Ce, and then a narrower gap or none, whatever the method's usual error."]}, "run_times": {"this_property": ["HSE06 single point with band energies (12 atoms, 60 k-points, bands at 6 k-points): 9.6 min on 16 vCPUs (Intel Xeon).", "r²SCAN+rVV10 single point with independent-particle optics (12 atoms, 5×5×5 k-mesh, 187 bands, k·p interpolation between the k-points): 76 s on 16 vCPUs (Intel Xeon).", "r²SCAN+rVV10 single point with independent-particle optics (12 atoms, 5×5×5 k-mesh, 1 k-point for the optics, 70 empty bands): 32 s on 16 vCPUs (Intel Xeon).", "Together these used 3.0 vCPU-hours."]}}